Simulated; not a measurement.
{"formula": "Li5IrO5", "space_group": "C2/m", "property": "altermagnetism and spin splitting", "method": {"name": "r²SCAN", "program": "dft", "known_error": "Its classing of a given order agreed with a second analysis for all 137 antiferromagnets in our tests, so it is as sure as the calculated order and structure."}, "notes": ["These values belong to the calculated collinear order, which may well not be the real one, and another order would have others.", "The values leave out spin–orbit coupling.", "The remaining notes are on the crystal's structure and ground state.", "Without a U, r²SCAN can turn an insulating oxide or halide with moments into a metal.", "The magnetic orders were compared without spin–orbit coupling, which is strong on Ir, and can change which is lowest.", "r²SCAN can give a metal moments that are too large, or that the real one lacks, and can choose the wrong order."], "caution": "The crystal's structure or ground state is in some doubt; see the notes after the results.", "structure": {"cell": {"a": 9.621, "b": 3.885, "c": 5.764, "beta": 108.42}, "sites": [["Li", "2a", 0, 0, 0], ["Li", "4i", 0.2902, 0, 0.1565], ["Li", "4i", 0.3077, 0, 0.6391], ["Ir", "2c", 0, 0, 0.5], ["O", "2d", 0, 0.5, 0.5], ["O", "4i", 0.1466, 0, 0.3251], ["O", "4i", 0.1546, 0, 0.82]], "relaxed_in": "r²SCAN", "starting_structure": "a calculated one, made by putting other elements into a structure from the Materials Project or the Crystallography Open Database and relaxing it with the learned potential PET-OMat"}, "values": {"is_altermagnet": false, "largest_spin_moment_within_a_sphere_μB": 0.85}, "ground_state": {"method": "r²SCAN", "program": "dft", "energy_above_hull_meV_per_atom": 24, "magnetic_order": "antiferromagnetic"}, "notes_on_the_results": {"notes": ["In the calculated order, spins are parallel out to 3.89 Å, and opposed in all of the Ir–Ir pairs at 5.19 Å and in all at 5.76 Å. The real crystal's pattern can be another.", "It isn't an altermagnet, since a translation takes one spin's atoms to the other's, which makes the two spins' bands the same at every k-point. None of the orders that were searched is one.", "The remaining notes are on the crystal's structure and ground state.", "Spin–orbit coupling takes the ground state's density of states at the Fermi level from 0.09 to 0.11 per eV per atom.", "By the formula's charges, its Ir has four 5d electrons, and in an octahedron spin–orbit coupling usually leaves such an ion with no moment (J = 0). So the real crystal may well have no moments on Ir, and no order of them. In our tests K₂OsBr₆ and Ba₂YIrO₆ kept their moments even with the coupling, though both are really non-magnetic (Warzanowski et al., doi:10.1103/PhysRevB.108.125120, 2023; and Hammerath et al., arXiv:1707.06027, 2017)."]}}